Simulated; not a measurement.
{"formula": "K2Ag4S3", "space_group": "C2/m", "property": "point defect", "of": {"defect": "interstitial S"}, "method": {"name": "r²SCAN supercell at one k-point, searched from several starting structures in PBEsol, corrected for its size, and set against HSE06's band edges", "program": "VASP 6.6.1, with our DFT code for the band edges and the permittivity, and pydefect 0.10.1 for the correction"}, "notes": ["Charges from 0 to −2 were calculated, in a supercell of 54 atoms whose images lie 10.9 Å apart. There, at one mean-value k-point, away from Γ, VASP relaxed eight defect structures with PBEsol, and then, with r²SCAN, the best at each charge that the defect held. A relaxation stops, often at its first step in the second functional, once it is predicted to gain under 4 meV more in the first or 8 meV in the second, and that gain is counted. One that runs out of steps may have up to 50 meV left. The size correction (after Kumagai and Oba) uses a static permittivity of 8 to 22 by axis, from our DFT code's perturbation theory with r²SCAN. That functional gives this crystal a direct gap of only 0.38 eV, so the permittivity is a rough one, from a coarse k-mesh that avoids the points of high symmetry.", "Only its likeliest places were calculated, so a lower one may have been missed. Only the nearest neighbours are listed, so longer bonds may be left out.", "The remaining notes are on the crystal's structure and ground state.", "r²SCAN puts Cu's and Ag's filled d levels too high, so such a compound's gap is typically 0.6 to 1.1 eV too narrow, and can close."], "structure": {"cell": {"a": 17.573, "b": 4.265, "c": 11.586, "beta": 108.25}, "sites": [["K", "4i", 0.1679, 0, 0.3404], ["K", "4i", 0.3134, 0, 0.1587], ["Ag", "4i", 0.092, 0, 0.0111], ["Ag", "4i", 0.0888, 0, 0.5848], ["Ag", "4i", 0.4777, 0, 0.8677], ["Ag", "4i", 0.4868, 0, 0.6223], ["S", "4i", 0.0332, 0, 0.7753], ["S", "4i", 0.3378, 0, 0.886], ["S", "4i", 0.354, 0, 0.4595]], "relaxed_in": "r²SCAN", "starting_structure": "a measured one from the Crystallography Open Database"}, "values": {"host_band_gap_eV": 0.88, "stable_charges": [0], "further_charges_may_be_stable": true, "transition_levels": [], "formation_energy_with_fermi_level_at_valence_band_top_eV": {"0": 0.87}, "formation_energy_with_fermi_level_in_mid_gap_eV": 0.87, "growth_for_these_energies": {"favours_the_defect": "most", "chemical_potentials_from_elements_at_0_K_eV": {"S": -0.25}, "in_equilibrium_with": ["solid KAg₅S₃ from the Materials Project", "solid K₂S₃ from the Materials Project"]}, "opposite_growth": {"chemical_potentials_from_elements_at_0_K_eV": {"S": -0.63}, "in_equilibrium_with": ["elemental Ag", "solid KAgS (structure by analogy)"], "adds_to_formation_energy_eV": 0.37}}, "ground_state": {"method": "r²SCAN", "program": "our DFT code", "energy_above_hull_meV_per_atom": 0, "magnetic_order": "none"}, "notes_on_the_results": {"notes": ["Aligned by the mean electrostatic potential, HSE06's valence-band top lies 0.42 eV below r²SCAN's, and its conduction-band bottom 0.09 eV above r²SCAN's, whose gap is 0.37 eV with the supercell's settings. Unless it is said below, a deep level stays put while those edges move, so its depth changes by that edge's shift.", "The defect is neutral at every Fermi level, with no level in the gap.", "At a charge of 0, it has 1 S at 2.09 Å.", "From its element at 0 K, whatever else that would form, it costs 0.25 eV less.", "No run was made at a positive charge, since the search stops where PBEsol shows no level of the defect's own for more holes, so such a state isn't ruled out."], "on_the_method": {"known_error": "This sort of defect wasn't checked systematically, but donors' levels deeper than 0.1 eV were 0.4 eV from measured ones on average, and anion vacancies' 0.6 eV; formation energies were 0.5 eV off for Schottky and Frenkel pairs, nearly all in halides, and a like calculation of neutral oxygen vacancies was 0.8 eV off."}}, "run_times": {"this_property": ["Our DFT code, r²SCAN single point (18 atoms, 36 k-points): 22 s on 4 vCPUs (Intel Xeon).", "Our DFT code, HSE06 single point, 2 runs (18 atoms, 60 k-points): 3.1 to 3.4 min each on 32 vCPUs (Intel Xeon).", "Our DFT code, r²SCAN single point with band energies (18 atoms, 60 k-points, bands at 4 k-points): 51 s on 4 vCPUs (Intel Xeon).", "Our DFT code, r²SCAN DFPT permittivity and Born charges with their ground state (18 atoms, 25 k-points): 9.2 min on 16 vCPUs (Intel Xeon).", "Our DFT code, r²SCAN DFPT Γ-point phonons with their ground state (18 atoms, 25 k-points): 14 min on 16 vCPUs (AMD EPYC).", "pydefect, finite-size charge corrections, 3 runs: 2 to 3 s each on 4 vCPUs (Intel Xeon), summing to 7 s.", "Its runs, timed or not, include those on the perfect crystal, and any on an element, but not those behind its hull of competing phases."]}}